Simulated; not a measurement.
{"formula": "TiBr2", "space_group": "P6_3mc", "property": "band gap", "method": {"name": "HSE06, without phonons or spin–orbit coupling", "program": "dft", "known_error": "In our tests on 44 magnetic insulators of 3d metals, HSE06 missed the measured gap, mostly an edge of absorption, by 0.7 eV on average, and was usually too wide."}, "notes": ["Whether the gap is direct is judged in the zone of the magnetic cell, which is twice as large as the crystal's primitive cell and folds its bands.", "Excitations within a partly filled d shell can absorb light far below this gap.", "The remaining notes are on the crystal's structure and ground state.", "r²SCAN+U+rVV10 can choose the wrong magnetic order, or give one to a crystal that really has none."], "caution": "The crystal's structure or ground state is in some doubt; see the notes after the results.", "values": {"band_gap_eV": 2.59, "gap_type": "indirect", "least_direct_gap_eV": 2.78, "sizes_of_the_largest_moments_within_atomic_spheres_μB": {"Ti": 1.6}}, "structure": {"cell": {"a": 3.893, "c": 12.475}, "sites": [["Ti", "2b", "1/3", "2/3", 0], ["Br", "2a", 0, 0, 0.1218], ["Br", "2b", "1/3", "2/3", 0.3783]], "relaxed_in": "r²SCAN+U+rVV10 (U = 1.4 eV on Ti)", "starting_structure": "a calculated one from the Open Quantum Materials Database"}, "ground_state": {"method": "r²SCAN+U+rVV10", "program": "dft", "energy_above_hull_meV_per_atom": 0, "band_gap_eV": 2.1, "magnetic_order": "antiferromagnetic"}, "notes_on_the_results": {"notes": ["The remaining notes are on the crystal's structure and ground state.", "The crystal's relaxation moved far from the starting structure.", "The crystal's relaxation began in space group Pmn2_1 with 12 atoms in the primitive cell, and ended within 0.03 Å of the higher symmetry of space group P6_3mc.", "The lowest calculated mixture of competing phases rests on the fitted energy of Ti, with which that metal's compounds are usually off by 0.1 eV for each of its atoms, and seldom by over 0.3. Alloys and other metal-rich compounds of Ti are left out in r²SCAN+U+rVV10, and one of them might lower the mixture."]}, "run_times": {"this_property": ["HSE06 single point with band energies, 2 runs (12 atoms, 30 k-points, bands at 9 k-points, spin-polarised): 92 s to 1.8 min each on 16 vCPUs (Intel Xeon).", "PBEsol+U single point, 2 runs (12 atoms, 8 k-points, spin-polarised): 12 to 16 s each on 4 vCPUs (Intel Xeon).", "PBEsol+U search for the lowest filling of the orbitals (12 atoms, 8 k-points, spin-polarised, light settings): 49 s on 4 vCPUs (Intel Xeon).", "Together these used 59 vCPU-minutes."]}}